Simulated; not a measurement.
{"formula": "YNiAl4Ge2", "space_group": "R-3m", "property": "electron–phonon coupling and superconductivity", "method": {"name": "Harmonic phonons and their coupling to the electrons by linear response in r²SCAN, without spin–orbit coupling, and then the isotropic Eliashberg equations, with an assumed μ* of 0.13, the conventional value (arXiv:cond-mat/9604124), which we take at the phonons' root mean square energy", "program": "dft", "known_error": "In our tests on 39 superconductors it gave 0.3 to 5.5 times the measured transition temperature, and typically 1.3 times, on 20 its λ was typically 1.5 times the value inferred from experiment, and a few metals that hardly superconduct, or don't, got transitions of up to 12 K."}, "notes": ["The mesh of phonons stands for a supercell 14 Å wide. The electrons' smearing of 0.4 eV, with which the phonons were calculated, can hide a weak charge-density wave. For the sums over the Fermi surface, the phonons and their coupling were interpolated onto a much denser mesh.", "With an eighth of the points on the mesh for the Fermi surface, λ comes out within 1%. The full mesh's density of states is within 3% of the converged one. The phonons' own mesh wasn't refined. At q = (0, 0, 1.5) and q = (0.5, 0, 0.5) in the reciprocal axes of the cell that is given, where a distortion would double the primitive cell, the phonons are merely interpolated, so an instability there could be missed.", "A transition temperature of zero means that none was found down to 0.1 K."], "structure": {"cell": {"a": 4.07, "c": 30.852}, "sites": [["Y", "3a", 0, 0, 0], ["Ni", "3b", 0, 0, 0.5], ["Al", "6c", 0, 0, 0.189], ["Al", "6c", 0, 0, 0.423], ["Ge", "6c", 0, 0, 0.2764]], "relaxed_in": "r²SCAN", "starting_structure": "a calculated one from the Open Quantum Materials Database"}, "values": {"electron_phonon_coupling_lambda": 0.18, "lambda_by_the_element_that_moves": {"Y": 0.02, "Ni": 0.02, "Al": 0.09, "Ge": 0.04}, "three_lowest_branches_share_of_lambda_percent": 13, "most_strongly_coupled_share_of_the_zone_that_gives_half_of_lambda_percent": 38, "superconducting_temperature_K": 0.0, "superconducting_temperature_at_other_mu_star_K": {"0.10": 0, "0.16": 0}, "superconducting_temperature_anisotropic_K": 0.0, "sommerfeld_coefficient_with_phonon_enhancement_mJ_per_K2_per_mol_of_formula_units": 3.3, "states_of_both_spins_at_fermi_level_per_eV_per_atom": 0.15, "plasma_energy_eV": 3.5, "root_mean_square_fermi_speed_1e6_m_per_s": 0.75, "coupling_weighted_logarithmic_mean_phonon_energy_meV": 25, "coupling_weighted_root_mean_square_phonon_energy_meV": 30, "lambda_times_mean_square_phonon_energy_meV2": 160, "phonon_energy_below_which_half_of_lambda_lies_meV": 29, "highest_phonon_energy_meV": 46}, "ground_state": {"method": "r²SCAN", "program": "dft", "energy_above_hull_meV_per_atom": 0, "magnetic_order": "none"}, "run_times": {"this_property": ["r²SCAN single point, 2 runs (8 atoms): 6 s (100 k-points) and 10 s (722 k-points) on 4 vCPUs (AMD EPYC).", "r²SCAN relaxation (8 atoms, 338 k-points, 4 steps): 8 s on 16 vCPUs (AMD EPYC).", "r²SCAN DFPT electron–phonon coupling with its ground state, Boltzmann resistivity and Eliashberg equations (8 atoms, 128 k-points, 16-point q-mesh, 3,456-point fine k- and q-mesh): 8.4 min on 60 vCPUs (Intel Xeon).", "Together these used 8.5 vCPU-hours."]}}